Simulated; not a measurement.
{"formula": "Y2CuGa3", "space_group": "Fmmm", "property": "relaxed structure and formation energy", "method": {"name": "r²SCAN", "program": "dft", "known_error": "On alloys and other crystals with few anions or none in our tests, it missed measured formation enthalpies by 0.05 eV per atom and volumes by 1.5% on average. Its competing phases and elements may have used any of our builds. Put on one zero, their energies agreed within 0.13 meV per atom in nine of ten, but about one magnetic run in fifty ended in another state."}, "notes": ["A learned potential took the relaxation's first steps, and DFT finished it. No distortion of lower symmetry was looked for, except any that an order of spins or orbitals brings, so the crystal may be unstable against one.", "The hull is built from a list of measured and predicted phases of these elements, in the same method. Most of those were relaxed by a learned potential and then loosely by DFT, which in a few left the potential's cell as it was.", "In our tests the cohesive energies of 22 transition metals missed by 0.4 eV per atom on average, and a compound carries its elements' errors in proportion.", "The states at the Fermi level are averaged over about 0.1 eV.", "A label such as Y1 counts that element's sites, in the structure's order.", "The formation energy is relative to hcp Y (ferromagnetic in r²SCAN, unlike the real metal; the moments lower that metal by about 40 meV per Y atom), fcc Cu and α-Ga."], "values": {"formation_energy_eV_per_atom": -0.678, "energy_above_hull_meV_per_atom": 0, "cohesive_energy_eV_per_atom": 4.12, "band_gap_eV": 0.0, "states_at_fermi_level_per_eV_per_atom": 0.47, "unenhanced_sommerfeld_coefficient_mJ_per_K2_per_mol_of_atoms": 1.1, "density_g_per_cm3": 6.29, "volume_Å3_per_atom": 19.83, "magnetic_order": "none", "dimensions_of_bonding": 3, "is_polar": false, "nearest_neighbours_Å": {"Cu–Ga": 2.43, "Y–Ga": 3.07}, "neighbours": {"Y1": "8 Ga (4 at 3.08 and 4 at 3.09 Å) and 4 Cu at 3.10 Å", "Y2": "10 Ga (4 at 3.07 and 6 at 3.15 Å), 2 Cu at 3.09 Å and 1 Y at 3.66 Å", "Cu": "3 Ga (1 at 2.43 and 2 at 2.45 Å) and 6 Y (2 at 3.09 and 4 at 3.10 Å)", "Ga1": "1 Cu at 2.43 Å, 2 Ga at 2.51 Å and 6 Y (4 at 3.09 and 2 at 3.15 Å)", "Ga2": "1 Cu at 2.45 Å, 2 Ga at 2.51 and 2.52 Å and 6 Y (2 at 3.07, 2 at 3.08 and 2 at 3.15 Å)"}, "lowest_mixture_of_other_formulas": [{"formula": "YGa2", "space_group": "P6/mmm", "share_of_atoms": 0.5, "formation_energy_eV_per_atom": -0.773, "structure_is_from": "the Materials Project"}, {"formula": "YCuGa", "space_group": "Pnma", "share_of_atoms": 0.5, "formation_energy_eV_per_atom": -0.58, "structure_is_from": "Alexandria"}], "energy_above_that_mixture_meV_per_atom": -1}, "structure": {"cell": {"a": 7.455, "b": 8.583, "c": 14.876}, "sites": [["Y", "8f", 0.25, 0.25, 0.25], ["Y", "8g", 0.2452, 0, 0], ["Cu", "8i", 0, 0, 0.1673], ["Ga", "8i", 0, 0, 0.3309], ["Ga", "16m", 0, 0.2473, 0.0848]], "relaxed_in": "r²SCAN", "before_relaxation": {"source": "a guess, made by putting other elements into another crystal's structure, and relaxing or resizing it with learned potentials", "space_group": "Fmmm", "cell": {"a": 7.541, "b": 8.56, "c": 14.832}, "sites": [["Y", "8f", 0.25, 0.25, 0.25], ["Y", "8g", 0.2463, 0, 0], ["Cu", "8i", 0, 0, 0.1666], ["Ga", "8i", 0, 0, 0.3303], ["Ga", "16m", 0, 0.2466, 0.0849]]}}, "notes_on_the_results": {"notes": ["Another structure of this formula, one from the Materials Project in space group P3m1, lies 2 meV per atom above the crystal, which counts as a tie, and has nearly the same volume.", "The relaxed crystal is itself among the listed phases, one built by analogy with a form of Y₂CuSi₃.", "No lower state came from starting with parallel or opposed spins."]}, "run_times": {"relaxation_and_ground_state": ["The learned potential PET-MAD, first guess at the structure, which DFT may not use (12 atoms): 8 s on 4 vCPUs (AMD EPYC).", "r²SCAN single point, 7 runs (12 atoms): from 12 s (36 k-points, spin-polarised) to 49 s (128 k-points, spin-polarised, light settings) on 4 vCPUs, summing to 3.6 min.", "r²SCAN single point, 4 runs: from 7 s (12 atoms, 384 k-points) to 29 s (12 atoms, 128 k-points, spin-polarised, light settings) on 16 vCPUs, summing to 76 s.", "r²SCAN relaxation (12 atoms, 189 k-points, 5 steps): 10 s on 16 vCPUs (AMD EPYC).", "r²SCAN single point with band energies (12 atoms, 192 k-points, bands at 193 k-points): 16 s on 16 vCPUs (Intel Xeon).", "Together these used 42 vCPU-minutes."]}}